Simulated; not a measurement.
{"formula": "MgZn2O3", "space_group": "Imm2", "property": "point defect", "of": {"defect": "Li on Zn's site"}, "method": {"name": "HSE06 supercell at one k-point, with the atoms held where r²SCAN left them after a search in PBEsol, and corrected for its size", "program": "VASP 6.6.1, with our DFT code for the band gap and the permittivities, and pydefect 0.10.1 for the correction", "known_error": "Only two deep acceptors' levels were checked, which were 0.06 and 0.13 eV deeper than measured; it binds localised holes less deeply than our study in r²SCAN, by up to 2 eV in the widest gaps."}, "notes": ["Charges from +1 to −1 were calculated, in a supercell of 54 atoms whose images lie 9.6 Å apart. There, at one mean-value k-point, away from Γ, VASP relaxed ten defect structures with PBEsol, and then, with r²SCAN, the best at each charge that the defect held. A relaxation stops, often at its first step in the second functional, once it is predicted to gain under 4 meV more in the first or 8 meV in the second, and that gain is counted. One that runs out of steps may have up to 50 meV left. The size correction (after Kumagai and Oba) uses a static permittivity of 7.5 to 7.8 by axis.", "Only the nearest neighbours are listed, so longer bonds may be left out.", "The remaining notes are on the crystal's structure and ground state.", "The gap of an oxide of Zn, Cd, In or tetravalent Sn in r²SCAN is often half the real one."], "caution": "Some of these results are doubtful; see the notes after them.", "values": {"host_band_gap_eV": 3.21, "stable_charges": [0, -1], "further_charges_may_be_stable": true, "transition_levels": [{"charges": "0/-1", "above_valence_band_eV": null, "below_conduction_band_eV": null}]}, "structure": {"cell": {"a": 3.231, "b": 9.662, "c": 4.536}, "sites": [["Mg", "2a", 0, 0, 0], ["Zn", "4d", 0, 0.3333, 0.9961], ["O", "2b", 0, 0.5, 0.7443], ["O", "4d", 0, 0.1656, 0.7481]], "relaxed_in": "r²SCAN", "starting_structure": "a calculated one from the Alexandria database"}, "ground_state": {"method": "r²SCAN", "program": "our DFT code", "energy_above_hull_meV_per_atom": 47, "magnetic_order": "none"}, "notes_on_the_results": {"notes": ["VASP then ran HSE06 on two of the defect's structures and on the perfect cell, with the atoms held. Those are the states that were stable in r²SCAN or might become so, and the hybrid hasn't tested any other charge. The valence-band top is the perfect cell's highest level, moved by r²SCAN's step from its k-point to the true top, and the gap of 3.2 eV is HSE06's by our DFT code.", "As the Fermi level rises through the gap, the defect's charge goes from 0 to −1. (0/−1) isn't settled: at a charge of 0, the study in r²SCAN, with self-interaction taken out, traps its hole, and the hybrid binds it less than that study does, and by under 0.6 eV if at all, on a structure from that study. It isn't known whether the defect can turn positive.", "Counting from the valence-band top, the study from r²SCAN's energies, in the same gap, has (0/−1) at 0.93 eV. That study's energy at a charge of 0 isn't plain r²SCAN's, whose self-interaction tends to spread a carrier. The trapped hole's energy is taken from its orbital, as calculated in the same structure without that carrier.", "At a charge of −1, it has 4 O at 1.98 Å, where Zn had 4 O at 1.98 Å.", "With self-interaction taken out, the study in r²SCAN traps a hole 0.93 eV from the valence-band top, at a charge of 0. Methods can differ by half an eV or more on such a carrier, even on one structure.", "These further numbers aren't settled. A state at a charge of 0 isn't counted, since a carrier is bound less than in r²SCAN with its self-interaction taken out. If it is counted, then by HSE06's own states, at 0 and −1, (0/−1) lies 0.48 eV above the valence-band top.", "No starting structure put a second hole into the first one's distortion, so a state with two may lie lower than any here, which would deepen its level or add one.", "HSE06 often makes so wide a gap too narrow, by a few tenths of an eV or, in the widest, by over 2 eV, so levels may lie further from one edge or both than is given, and one just inside the true gap may be missed."]}, "run_times": {"this_property": ["Our DFT code, r²SCAN single point (6 atoms, 128 k-points): 6 s on 4 vCPUs (AMD EPYC).", "Our DFT code, HSE06 single point with band energies (6 atoms, 135 k-points, bands at 1 k-point): 20 s on 16 vCPUs (AMD EPYC).", "Our DFT code, r²SCAN single point with band energies (6 atoms, 243 k-points, bands at 4 k-points): 9 s on 4 vCPUs (AMD EPYC).", "Our DFT code, r²SCAN DFPT Γ-point phonons, permittivity and Born charges with their ground state (6 atoms, 192 k-points, further k-points of its own for the field's response): 48 s on 4 vCPUs (Intel Xeon 6975P-C).", "pydefect, finite-size charge corrections, 13 runs: 2 to 4 s each on 4 vCPUs, summing to 38 s.", "Its runs, timed or not, include those on the perfect crystal, and the semilocal search for the defect's structures."]}}